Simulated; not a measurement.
{"formula": "Ba2MgPt2", "space_group": "Ibam", "property": "orbital make-up of the electronic states", "method": {"name": "r²SCAN, with Löwdin's projections of the states", "program": "our DFT code", "known_error": "In our tests on 61 crystals, our DFT code and VASP agreed within 0.05 eV on a centre and 1 point on a share nine times in ten, but another choice of orbitals often changes a share by 10 to 60% of itself, and typically moves a centre by 0.1 eV, or by 0.3 for an early metal's d and 0.7 for a metal's p."}, "notes": ["Our DFT code projects the states on free atoms' orbitals, made orthogonal by Löwdin's method, and our own script averages over energy, so counts and shares are approximate.", "A shell's centre is the mean energy of the middle 80% of its filled states, over all its element's atoms, and its marks are the means around their 10% and 90% points. Its count includes its share of the bonds, so a formally empty shell has one too.", "Energies are from the Fermi level, and states are counted down to −12 eV, or −17 for Ba 5p. A shell may have gaps between its marks, so its centre is a mean and needn't be a level. Weight in a distant band can pull a mark far out, and the centre too.", "Densities of states are of both spins, and are converged to about 5%, except beside narrow peaks and in dips. Those at the Fermi level are averaged over about 0.1 eV, so beside a steep edge they take in its tail.", "The empty d shell of Ba is projected on for the shares, and not for the counts.", "The d shell of Ba is wide enough to take in part of the neighbours' states, so its weight at the Fermi level can be too high.", "These states are calculated without spin–orbit coupling, which would split Ba 5p and Pt 5d."], "caution": "Some of these results are doubtful; see the notes after them.", "values": {"filled_shells": {"Ba 5p": {"electrons_per_atom": 6.0, "centre_eV": -13.71, "lower_mark_eV": -14.0, "upper_mark_eV": -13.5}, "Pt 5d": {"electrons_per_atom": 9.6, "centre_eV": -2.68, "lower_mark_eV": -3.3, "upper_mark_eV": -2.2}}, "states_at_the_fermi_level_per_eV_per_atom": 0.45, "mean_states_per_eV_per_atom_in_ranges_from_the_fermi_level": {"−1.5 to 0 eV": 0.27, "−0.3 to 0 eV": 0.4, "0 to 0.3 eV": 0.52, "0 to 1.5 eV": 0.58}, "shares_at_the_fermi_level_percent": {"Ba 5d": 45, "Pt 5d": 8, "the rest": 47}, "states_at_the_fermi_level_per_eV_per_atom_of_its_element": {"Ba 5d": 0.5, "Pt 5d": 0.094}}, "structure": {"cell": {"a": 8.009, "b": 11.99, "c": 6.246}, "sites": [["Ba", "8j", 0.1545, 0.3504, 0], ["Mg", "4a", 0, 0, 0.25], ["Pt", "8j", 0.2307, 0.0974, 0]], "relaxed_in": "r²SCAN", "starting_structure": "a calculated one from the Alexandria database"}, "ground_state": {"method": "r²SCAN", "program": "our DFT code", "energy_above_hull_meV_per_atom": 79, "magnetic_order": "none"}, "notes_on_the_results": {"notes": ["Within 1.5 eV of the Fermi level the density of states, per eV and atom and averaged over about 0.1 eV, is highest (0.95) at the upper end of that range. Unaveraged, it is under 0.002, as in a gap or a very light band, from about −1.77 to −1.12 eV.", "The rest of the states lies in shells that aren't named, such as most elements' outer s, or in no orbital, as between the atoms. At the Fermi level it is so large that the named shells are a poor description. Most metals' empty p shells aren't projected on, so their neighbours' counts and shares take in part of that weight."]}, "run_times": {"this_property": ["Our DFT code, r²SCAN single point with density of states, 2 runs (10 atoms, 7×7×7 k-mesh, 12×12×12 k-mesh for the density of states): 58 s to 1.8 min each on 16 vCPUs (Intel Xeon).", "Of these, the runs added for the analysis of the shells (methods run: r²SCAN) used 29 vCPU-minutes.", "Of these, the runs added for the analysis of the Fermi level (methods run: r²SCAN) used 15 vCPU-minutes.", "A calculation may also rest on runs that weren't added for it."]}}